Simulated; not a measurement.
{"material": "YH2", "space_group": "Fm-3m (225)", "method": "Plane-wave PAW DFT in our DFT code, on a perfect, fully ordered crystal, which may really be disordered, or stable only at another pressure or temperature. The main method, r²SCAN, relaxed it at 0 K within its space group, and searched its primitive cell for a lower electronic or magnetic state. Its Fermi surface is in r²SCAN, PBEsol, LAK (the meta-GGA of Lebeda, Aschebrock and Kümmel), HSE06 and r²SCAN with spin–orbit coupling, all from that structure and any moments, with no further search. Spin–orbit coupling is left out unless it's named. The interpolated bands were cut into sheets at a row of energies, for a thermal mean at 295 K, and Chambers's formula was summed over the electrons' semiclassical orbits on them, without magnetic breakdown. Except in any section on phonons, the scattering isn't calculated. Every state is assumed to have either the same mean free path λ or the same relaxation time, whose size then cancels from the weak-field Hall coefficient.", "definitions": "The Hall tensor R is that of E = (R B) × J, and is negative for electrons. Its mean is a third of its trace. The Hall density is 1/|eR|, from that mean, and counts the carriers only for a single round pocket. ρλ is the resistivity times an equal path, and its mean is that of the mean conductivity. The Hall mobility is the size of the mean R over the mean resistivity, so in an anisotropic metal it mixes directions. It's left out where the anisotropy is extreme, or puts it above the mobility for every choice of axes. The ballistic conductance is per area of the named plane. x lies along a, y in the plane of a and b, and z at right angles to both.", "tests": "Our tests, as shares of a Hall tensor's largest component (or of 0.5e-10 m³/C, if that is more), for assumed scattering: in the main method, finer meshes and sheets moved about 4,000 metals' tensors at 0 K by a median 0.3%, about one in 100 by over 10%, and the worst by 56%. Our own sum over the triangles stands in for the orbits where the usual sheets failed, where ρλ differs over tenfold between directions, or where the tensors at 0 and 295 K lie very far apart. In PBEsol, VASP with BoltzTraP2 repeated 131 cells of up to 8 atoms within a median 2.5% for equal paths and 5% for equal times, though a tenth were over about 20% off, and the worst 73%. The finer settings moved the mean transverse magnetoresistance at 100 T nm by a median 0.3% of itself and up to 20%, where it's over 0.001%. HSE06's k-mesh is twice as coarse as the others', and neither it nor the phonons' meshes were tested.", "lab_check": "Our Hall coefficients missed their lab check, which was fixed beforehand for equal paths. In 15 nonmagnetic compounds at room temperature, two of them silicides and none an aluminide, the main method's differed from the measured ones by a median 59%, with one sign wrong, and 5 of 14 elements' signs were wrong too. For equal times the compounds' differed by 57%, with no sign wrong. With the phonons' own scattering they differed by 39%, with no sign wrong, in the 14 that gave a value. Most of the measurements are of films or were read off figures, and three doubtful ones were left out. Other studies of three of our worst misses, which we looked for only afterwards, differ from those used by up to tenfold and lie nearer to ours, so these figures may overstate our errors up to twofold.", "series": ["Crystals in Fm-3m with 2 H and 1 X in the primitive cell: Hall coefficients"], "with_the_phonons'_scattering": {"method": "The linearised Boltzmann equation was solved at 295 K, at each functional's own 0 K lattice and without spin–orbit coupling, with harmonic phonons and their couplings from density-functional perturbation theory. It leaves out thermal expansion, anharmonicity, defects and all other scattering. The mean free path is ρλ over the resistivity, averaged over three axes.", "by_method": {"r²SCAN": {"Hall_coefficient_1e-10_m3_C": 0.132, "resistivity_uohm_cm": 15.9, "mean_free_path_nm": 9.46, "Hall_mobility_cm2_V_s": 0.83, "cell_lengths_A": [5.201, 5.201, 5.201]}, "PBEsol": {"Hall_coefficient_1e-10_m3_C": 0.141, "resistivity_uohm_cm": 12.7, "mean_free_path_nm": 11.7, "Hall_mobility_cm2_V_s": 1.1, "cell_lengths_A": [5.153, 5.153, 5.153]}, "RPBE": {"Hall_coefficient_1e-10_m3_C": 0.129, "resistivity_uohm_cm": 15.2, "mean_free_path_nm": 10.1, "Hall_mobility_cm2_V_s": 0.85, "cell_lengths_A": [5.247, 5.247, 5.247]}}, "the_resistivity's_lab_check": "This method missed its lab check. At room temperature the main method differed from the measured phonon-limited resistivities of 10 compounds by a factor of 1.6 on average (7 too low). Studies of one compound can differ by 70%. It differed from 16 less certain values, most of which include defects' resistance, by a factor of 1.9 on average (15 too low)."}, "Hall_coefficient_at_295_K_for_assumed_scattering_1e-10_m3_C": {"r²SCAN": {"equal_mean_free_paths": 0.128, "equal_relaxation_times": -0.049}, "PBEsol": {"equal_mean_free_paths": 0.128, "equal_relaxation_times": -0.057}, "LAK": {"equal_mean_free_paths": 0.129, "equal_relaxation_times": -0.041}, "HSE06": {"equal_mean_free_paths": 0.125, "equal_relaxation_times": -0.048}, "r²SCAN with spin–orbit coupling": {"equal_mean_free_paths": 0.129, "equal_relaxation_times": -0.049}}, "its_mean_for_equal_paths": {"sign": "All 5 methods with a value have it positive, though they share that assumption.", "range_across_methods_1e-10_m3_C": 0.004, "as_percent_of_their_mean_size": 3.1, "equal_times_give_the_opposite_sign_in": ["PBEsol"]}, "from_that_mean": {"r²SCAN": {"sign": "as of holes", "Hall_density_1e22_per_cm3": 48.6, "Hall_density_per_atom": 5.7, "Hall_mobility_for_each_nm_of_path_cm2_V_s": 0.0852}, "LAK": {"sign": "as of holes", "Hall_density_1e22_per_cm3": 48.5, "Hall_density_per_atom": 5.68, "Hall_mobility_for_each_nm_of_path_cm2_V_s": 0.0855}, "HSE06": {"sign": "as of holes", "Hall_density_1e22_per_cm3": 49.7, "Hall_density_per_atom": 5.83, "Hall_mobility_for_each_nm_of_path_cm2_V_s": 0.0833}, "r²SCAN with spin–orbit coupling": {"sign": "as of holes", "Hall_density_1e22_per_cm3": 48.6, "Hall_density_per_atom": 5.69, "Hall_mobility_for_each_nm_of_path_cm2_V_s": 0.0853}}, "by_band_in_r²SCAN_for_equal_paths": {"about": "The bands near the Fermi level, upwards in energy, but for those with next to no part. Two that a screw axis sticks together on a face of the zone count as one.", "bands": [{"percent_of_the_conductivity": 100.0, "part_of_the_mean_Hall_coefficient_1e-10_m3_C": 0.128}]}, "magnetoresistance": {"about": "The rise of the resistivity in a field, in % and to no finer than 0.001, for equal paths. It depends only on the field times the path. A mean is over fields and currents along x, y and z. These values have no lab check.", "transverse_mean": {"r²SCAN": {"100 T nm": 0.063, "1000 T nm": 5.4}, "PBEsol": {"100 T nm": 0.063, "1000 T nm": 5.4}, "LAK": {"100 T nm": 0.063, "1000 T nm": 5.4}, "HSE06": {"100 T nm": 0.063, "1000 T nm": 5.4}, "r²SCAN with spin–orbit coupling": {"100 T nm": 0.063, "1000 T nm": 5.4}}, "longitudinal_mean": {"r²SCAN": {"100 T nm": 0.057, "1000 T nm": 4.7}, "PBEsol": {"100 T nm": 0.057, "1000 T nm": 4.7}, "LAK": {"100 T nm": 0.057, "1000 T nm": 4.6}, "HSE06": {"100 T nm": 0.056, "1000 T nm": 4.6}, "r²SCAN with spin–orbit coupling": {"100 T nm": 0.057, "1000 T nm": 4.7}}}, "Fermi_surface": {"r²SCAN": {"rho_lambda_1e-16_ohm_m2": 15.1, "mean_speed_1e5_m_s": 6.93, "ballistic_conductance_1e15_S_m2": {"(001)": 0.457, "(110)": 0.493, "(111)": 0.524}}, "PBEsol": {"rho_lambda_1e-16_ohm_m2": 15.1, "mean_speed_1e5_m_s": 6.42, "ballistic_conductance_1e15_S_m2": {"(001)": 0.456, "(110)": 0.493, "(111)": 0.524}}, "LAK": {"rho_lambda_1e-16_ohm_m2": 15.1, "mean_speed_1e5_m_s": 7.09, "ballistic_conductance_1e15_S_m2": {"(001)": 0.457, "(110)": 0.494, "(111)": 0.524}}, "HSE06": {"rho_lambda_1e-16_ohm_m2": 15.1, "mean_speed_1e5_m_s": 7.96, "ballistic_conductance_1e15_S_m2": {"(001)": 0.458, "(110)": 0.494, "(111)": 0.524}}, "r²SCAN with spin–orbit coupling": {"rho_lambda_1e-16_ohm_m2": 15.1, "mean_speed_1e5_m_s": 6.93, "ballistic_conductance_1e15_S_m2": {"(001)": 0.457, "(110)": 0.493, "(111)": 0.524}}}, "at_0_K": {"Hall_coefficient_1e-10_m3_C": {"r²SCAN": {"equal_mean_free_paths": 0.129, "equal_relaxation_times": -0.051}}, "largest_change_of_a_component_with_finer_meshes_and_sheets_in_r²SCAN": {"equal_mean_free_paths": {"1e-10_m3_C": 0.0, "percent_of_the_largest_component": 0.4}, "equal_relaxation_times": {"1e-10_m3_C": 0.001, "percent_of_the_largest_component": 1.3}}}, "copper_calculated_likewise": {"Hall_coefficient_at_295_K_1e-10_m3_C": {"with_the_phonons'_scattering": {"r²SCAN": -0.399, "PBEsol": -0.389, "RPBE": -0.477}, "equal_mean_free_paths": {"r²SCAN": -0.357, "PBEsol": -0.358, "LAK": -0.35, "HSE06": -0.375}, "equal_relaxation_times": {"r²SCAN": -0.452, "PBEsol": -0.453, "LAK": -0.444, "HSE06": -0.472}}, "transverse_magnetoresistance_at_100_T_nm_percent": {"r²SCAN": 0.027, "PBEsol": 0.027, "LAK": 0.027, "HSE06": 0.028}}, "structure_in_r²SCAN": {"conventional_cell": {"lengths_A": [5.201, 5.201, 5.201], "angles_deg": [90.0, 90.0, 90.0]}, "primitive_vectors_A": [[0.0, 2.6005, 2.6005], [2.6005, 0.0, 2.6005], [2.6005, 2.6005, 0.0]], "fractional_sites": [["Y", 0.0, 0.0, 0.0], ["H", 0.25, 0.25, 0.25], ["H", 0.75, 0.75, 0.75]]}, "run_times": ["r²SCAN relaxation of the crystal, with a search for lower electronic states, in our DFT code (3 atoms): 14 s on 32 vCPUs (AMD EPYC).", "r²SCAN Fermi sheets at 295 K, with their orbits in a magnetic field, in our DFT code (3 atoms): 16 s on 16 vCPUs (Intel Xeon).", "r²SCAN Fermi sheets at 0 K, with their orbits in a magnetic field, in our DFT code, 2 runs (3 atoms): 6 to 13 s each on 16 vCPUs (AMD EPYC, Intel Xeon).", "PBEsol Fermi sheets at 295 K, with their orbits in a magnetic field, in our DFT code (3 atoms): 14 s on 16 vCPUs (AMD EPYC).", "LAK Fermi sheets at 295 K, with their orbits in a magnetic field, in our DFT code (3 atoms): 13 s on 16 vCPUs (AMD EPYC).", "HSE06 Fermi sheets at 295 K, with their orbits in a magnetic field, in our DFT code (3 atoms): 23 s on 16 vCPUs (AMD EPYC).", "r²SCAN with spin–orbit coupling Fermi sheets at 295 K, with their orbits in a magnetic field, in our DFT code (3 atoms): 37 s on 16 vCPUs (AMD EPYC 9755).", "r²SCAN phonons and their Hall coefficient, in our DFT code (3 atoms): 368 s on 32 vCPUs (AMD EPYC).", "PBEsol relaxation of the crystal, with a search for lower electronic states, in our DFT code (3 atoms): 13 s on 32 vCPUs (Intel Xeon).", "PBEsol phonons and their Hall coefficient, in our DFT code (3 atoms): 502 s on 32 vCPUs (AMD EPYC).", "RPBE relaxation of the crystal, with a search for lower electronic states, in our DFT code (3 atoms): 23 s on 32 vCPUs (AMD EPYC).", "RPBE phonons and their Hall coefficient, in our DFT code (3 atoms): 324 s on 32 vCPUs (AMD EPYC)."]}